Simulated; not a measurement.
{"material": "amorphous Sn₅₁In₄₉ oxide", "nominal_atomic_percent": {"In": 17.79, "O": 63.7, "Sn": 18.51}, "how_its_cells_were_made": "The learned potential PET-MAD-S 1.6 cooled 6 melts of about 101 atoms (starting temperature 3600 to 3900 K) at 79 to 250 K/ps, with its pressure corrected to DFT's, to 45% of their starting temperature, and then to 300 K in a few ps. VASP, in r²SCAN+rVV10 without spin, then relaxed each glass's atoms and volume at 0 K. Springs kept the hot anions from pairing. So fast a quench leaves more disorder than a real glass has, and the composition may really crystallise or unmix.", "cell": "Number 3 of 6. One cell's values scatter about the glass's.", "atoms_in_the_cell": {"In": 18, "O": 65, "Sn": 19}, "structure": {"method": "A learned potential's quench, last relaxed in r²SCAN+rVV10 by our DFT code.", "cubic_cell_side_angstrom": 10.938, "positions_angstrom": {"In": [[9.18, 4.05, 7.78], [4.65, 5.43, 2.36], [6.43, 4.53, 9.93], [10.35, 8.05, 9.43], [7.59, 3.45, 4.89], [2.57, 3.45, 0.82], [10.86, 2.08, 5.71], [3.93, 6.84, 10.03], [5.8, 0.61, 5.04], [7.62, 5.48, 2.36], [1.98, 8.41, 4.02], [8.59, 0.65, 2.77], [5.57, 2.48, 2.16], [10.17, 5.94, 4.71], [10.62, 9.57, 1.38], [5.4, 9.83, 7.83], [0.59, 0.23, 8.92], [2.69, 4.33, 4.55]], "O": [[2.85, 4.2, 6.7], [3.52, 8.74, 9.04], [4.62, 10.19, 0.89], [9.23, 8.61, 0.07], [7.1, 1.32, 0.96], [5.92, 6.54, 10.17], [6.1, 4.27, 1.03], [6.51, 5.08, 7.58], [5.95, 7.02, 2.17], [8.41, 7.03, 8.76], [2.74, 6.26, 3.2], [0.12, 3.99, 6.73], [3.27, 5.43, 0.57], [10.0, 1.67, 8.94], [4.14, 8.52, 3.78], [0.81, 9.5, 10.35], [8.92, 6.91, 3.27], [2.13, 3.22, 9.65], [2.42, 0.52, 9.84], [7.72, 0.68, 9.43], [5.87, 2.67, 5.83], [1.91, 10.48, 4.55], [5.06, 0.36, 9.32], [0.43, 6.72, 10.78], [4.46, 0.92, 3.29], [8.37, 5.95, 0.43], [5.56, 7.79, 7.14], [7.12, 1.69, 3.72], [6.3, 4.36, 3.5], [9.87, 0.08, 5.96], [4.54, 5.32, 5.27], [9.83, 9.88, 8.27], [1.14, 1.42, 7.26], [1.54, 9.81, 7.19], [4.17, 2.17, 0.43], [0.69, 4.77, 1.43], [9.39, 9.75, 3.19], [3.14, 7.99, 0.71], [0.74, 8.02, 2.36], [10.66, 4.76, 9.12], [8.71, 5.4, 6.16], [2.17, 2.08, 4.81], [6.74, 7.1, 4.93], [2.87, 7.57, 5.87], [8.2, 3.57, 9.59], [3.84, 1.8, 7.36], [4.32, 10.37, 6.09], [0.18, 7.85, 5.02], [10.18, 1.77, 3.76], [6.61, 9.79, 3.77], [9.07, 4.29, 3.5], [4.81, 3.68, 8.94], [6.57, 9.16, 9.45], [8.65, 8.37, 6.09], [3.66, 3.63, 2.77], [6.95, 10.82, 6.71], [9.74, 0.56, 0.98], [0.66, 4.49, 4.16], [9.62, 3.33, 0.91], [0.28, 7.54, 7.65], [1.88, 10.44, 1.78], [8.73, 2.42, 6.51], [1.37, 2.23, 2.02], [2.54, 6.15, 8.59], [7.0, 9.22, 1.08]], "Sn": [[4.86, 3.95, 6.92], [8.61, 0.56, 7.58], [10.14, 5.12, 0.02], [3.81, 1.93, 9.37], [10.53, 9.16, 6.43], [2.76, 9.86, 0.04], [2.45, 0.9, 3.12], [1.75, 6.61, 1.42], [10.73, 3.35, 2.69], [5.4, 8.96, 2.31], [6.36, 10.74, 10.72], [1.5, 4.36, 8.15], [8.12, 8.49, 4.13], [7.5, 7.74, 10.54], [4.78, 7.31, 5.31], [2.64, 0.56, 6.27], [8.84, 1.86, 10.62], [2.24, 7.95, 7.68], [7.43, 6.83, 6.97]]}}, "density": {"method": "The volume that VASP's r²SCAN+rVV10 gave after the learned potential's quench.", "known_error": "It was 4% from the measured density (root mean square) in 45 oxide glasses and dense films.", "g_per_cm3": 6.8}, "thermal_conductivity": {"method": "Calculated by the harmonic theory of Allen and Feldman, in r²SCAN+rVV10 without spin, by our plane-wave PAW DFT code. That relaxed the cell's atoms again at its volume, to 0.003 eV/Å, and found its force constants by perturbation theory, at 500 eV and Γ. They were interpolated to 4×4×4 wavevectors, with the long-ranged forces of the Born charges. A mode's diffusivity sums its couplings to the others by the heat flux, and we gave that sum's delta function a Gaussian's standard deviation of 1 meV, which is four spacings of the lower half of the modes. The modes have Bose–Einstein statistics, and the structure is frozen at every temperature. Anharmonicity, the long free paths of sound waves, any electrons' heat and a film's interfaces are left out.", "known_error": "It usually reads low, and it failed its check on films. For about 55 bulk oxide glasses at room temperature, it gave a median 0.8 of the measured value, and 0.65 to 1.1 for eight in ten. About a quarter of those were measured as diffusivities, which we multiplied by our own heat capacities. For 19 oxide and nitride films the median was 0.8 too, but that range was 0.5 to 1.6, and it predicted the changes between one laboratory's films no better than assuming none. In–Zn and In–Ga–Zn oxides read 0.45 to 0.75, and no oxide of Hf or Zr could be checked. Other temperatures are nearly unchecked, and the cold values can be much lower still, as Si₃N₄'s was at 100 K.", "at_300_k_w_per_m_k": 0.84, "along_x_y_and_z_at_300_k_w_per_m_k": [0.878, 0.806, 0.838], "by_temperature_w_per_m_k": {"100 K": 0.461, "150 K": 0.61, "200 K": 0.715, "250 K": 0.789, "300 K": 0.84, "400 K": 0.904, "500 K": 0.939, "600 K": 0.96}}, "dielectric_response": {"method": "Perturbation theory in r²SCAN+rVV10 by our DFT code, on a shifted 2×2×2 mesh, with the ions' part from the harmonic modes at Γ. One soft mode can dominate that part in a cell.", "known_error": "These weren't themselves checked against measurements. In 356 oxide cells both constants were a median 2% above those of a method in VASP, whose static constant erred by about 25% against measured oxides. That one was 1.6 to 1.8 times too high for five of nine films with much La or Zr, and only 0.4 to 0.6 of the four highest measured constants, those of Nb₂O₅, SrTa₂O₆, LaLuO₃ and a bismuth borate.", "electronic_dielectric_constant": 4.43, "static_dielectric_constant": 14.1, "mean_born_charges_e": {"In": 3.37, "O": -2.12, "Sn": 4.05}}, "notes_on_the_results": {"remarks": ["1 of the 6 melts showed Bragg peaks at first, and ended amorphous only when cooled again, faster."]}, "run_times": ["r²SCAN+rVV10 relaxation, perturbation theory with a field and Allen–Feldman sums in our DFT code (102 atoms): 778 s on 16 vCPUs (Intel Xeon)."]}